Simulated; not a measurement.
{"formula": "TlSrAcBr6", "space_group": "P-31c", "property": "relaxed structure and formation energy", "method": {"name": "r²SCAN+rVV10", "program": "our DFT code", "known_error": "On compounds with a large volume per atom in our tests, it missed measured formation enthalpies by 0.06 eV per atom and volumes by 1.7% on average."}, "notes": ["A learned potential took the relaxation's first steps, and DFT finished it. No distortion of lower symmetry was looked for, except any that an order of spins or orbitals brings, so the crystal may be unstable against one.", "The values with spin–orbit coupling rest on a further run, with no atom moved. All the others leave it out. In our tests on six compounds, our DFT code and VASP differed by 0.01 eV per atom on average in the coupling's effect on the formation energy.", "The hull is built from a list of measured and predicted phases of these elements, in the same method. Most of those were relaxed by a learned potential and then loosely by DFT, which in a few left the potential's cell as it was.", "Without spin–orbit coupling, which lowers free atoms of Tl, Pb, Bi and Po, the cohesive energy is too high.", "Our list of phases has no other structure of this formula, so none was compared.", "Actinium has no stable isotope, so this crystal is radioactive.", "Without spin–orbit coupling, the gap in r²SCAN+rVV10 of a halide of Tl or Pb is typically about 10% too narrow.", "With spin–orbit coupling a gap in r²SCAN+rVV10 is usually too narrow, so it needn't be nearer the real one than the gap without."], "values": {"formation_energy_eV_per_atom": -1.984, "energy_above_hull_meV_per_atom": 107, "cohesive_energy_eV_per_atom": 3.88, "band_gap_eV": 4.38, "gap_is_direct": true, "least_direct_gap_eV": 4.38, "density_g_per_cm3": 4.6, "volume_Å3_per_atom": 40.05, "magnetic_order": "none", "formation_energy_with_spin_orbit_eV_per_atom": -1.96, "band_gap_with_spin_orbit_eV": 3.99, "least_direct_gap_with_spin_orbit_eV": 4.01, "dimensions_of_bonding": 3, "is_polar": false, "nearest_neighbours_Å": {"Ac–Br": 3.04, "Sr–Br": 3.04, "Tl–Br": 3.3}, "neighbours": {"Tl": "6 Br at 3.30 Å [TlBr₆ octahedron, angles 83 to 97°]", "Sr": "6 Br at 3.04 Å [SrBr₆ octahedron, angles 82 to 93°]", "Ac": "6 Br at 3.04 Å [AcBr₆ octahedron, angles 82 to 93°]", "Br": "1 Sr at 3.04 Å, 1 Ac at 3.04 Å and 1 Tl at 3.30 Å"}, "lowest_mixture_of_other_formulas": [{"formula": "AcBr3", "space_group": "P6_3/m", "share_of_atoms": 0.444, "formation_energy_eV_per_atom": -2.394, "structure_is_from": "the Materials Project"}, {"formula": "TlSr2Br5", "space_group": "P2_1/c", "share_of_atoms": 0.444, "formation_energy_eV_per_atom": -2.073, "structure_is_from": "the Materials Project"}, {"formula": "TlBr", "space_group": "Pm-3m", "share_of_atoms": 0.111, "formation_energy_eV_per_atom": -0.954, "structure_is_from": "the Materials Project"}], "energy_above_that_mixture_meV_per_atom": 107}, "structure": {"cell": {"a": 7.916, "c": 13.282}, "sites": [["Tl", "2b", 0, 0, 0], ["Sr", "2c", "1/3", "2/3", 0.25], ["Ac", "2d", "2/3", "1/3", 0.25], ["Br", "12i", -0.0001, 0.3602, 0.6244]], "relaxed_in": "r²SCAN+rVV10", "before_relaxation": {"source": "a calculated one from the Alexandria database", "space_group": "P-31c", "cell": {"a": 7.985, "c": 14.094}, "sites": [["Tl", "2b", 0, 0, 0], ["Sr", "2c", "1/3", "2/3", 0.25], ["Ac", "2d", "2/3", "1/3", 0.25], ["Br", "12i", 0.0023, 0.3616, 0.6306]]}}, "notes_on_the_results": {"notes": ["Through its 6 Br, Tl shares corners with 6 Sr and 6 Ac. Through its 6 Br, Sr shares edges with 3 Ac, and corners with 6 Tl. Through its 6 Br, Ac shares edges with 3 Sr, and corners with 6 Tl.", "The formation energy is relative to hcp Tl, fcc Sr (ferromagnetic in r²SCAN+rVV10, unlike the real metal; the moments lower that metal by about 8 meV per Sr atom), fcc Ac and solid Br₂.", "No moments survive from a start with parallel spins.", "The band gap is direct, at Γ."]}, "run_times": {"relaxation_and_ground_state": ["The learned potential PET-MAD, first guess at the structure, which DFT may not use (18 atoms): 15 s on 4 vCPUs (AMD EPYC).", "Our DFT code, r²SCAN+rVV10 single point, 2 runs (18 atoms): 75 s (12 k-points) and 2.8 min (18 k-points, spin-polarised) on 4 vCPUs (Intel Xeon).", "Our DFT code, r²SCAN+rVV10 relaxation, 2 runs (18 atoms): 36 s (75 k-points, 2 steps) and 2.2 min (18 k-points, 9 steps) on 16 vCPUs (Intel Xeon).", "Our DFT code, r²SCAN+rVV10 single point with band energies, 3 runs (18 atoms, 18 k-points): from 29 s (bands at 19 k-points) to 36 s (bands at 32 k-points) on 16 vCPUs (Intel Xeon), summing to 94 s.", "Our DFT code, r²SCAN+rVV10+SOC single point with band energies, 2 runs (18 atoms, 12 k-points): 1.9 min (bands at 7 k-points) and 12 min (with a search for the band edges over many further k-points) on 16 vCPUs (Intel Xeon).", "Together these used 5.3 vCPU-hours."]}}